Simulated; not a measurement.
{"series": "Core levels after adsorption of SiH2 on bare silicides and aluminides", "what_changes": "the compound", "about": "These values are gathered from the members' own records, and the series may have further members that aren't given here. A pair of members is compared in the methods that have both. The methods disagree on it if two put it in opposite orders, each by more than any stated margin, and it's otherwise too close to tell if one is within that margin. Signs are counted likewise. A percentage is null where the mean size is within the margin. Agreement between methods doesn't show that they're right.", "quantities": [{"quantity": "Si 2p3/2 binding energy from the Fermi level, in eV", "methods_and_checks": ["Plane-wave PAW DFT in VASP 6.6.1, as the difference of total energies with and without a core hole, corrected on a surface for the hole's periodic images. Each functional takes the same structure, which r²SCAN+rVV10 in our DFT code relaxed, mostly from a learned potential's proposal. Each element's binding energies are tied to one measured line, so the functionals' agreement on their size shows little, and it's their changes between members that test them. The runs have a frozen core, and on our test molecules r²SCAN's 2p shifts of Al, Si, P and S were on average 6 to 7% larger than all-electron PySCF's, by up to 0.6 eV, and some metals' were off by as large a share or more. A small shift whose initial- and final-state parts nearly cancel can be off by a larger one. A member with unlike atoms of an element gives the sort that its note names. Unless the quantity names an element, that atom can be of another element from one member to the next, as the one that binds comes first. Outside metals each face has its own zero, its vacuum level, so a change of binding energy between faces includes that of their potentials, and spectra wouldn't show it as it stands. Members can differ in their site and coverage, and their own records have the known errors."], "members": [{"member": "bare C54-TiSi₂(001)", "note": "2p3/2 of Si in SiH2, bonded to 2 H, and to 2 Si and Ti of the surface; its sort is unchecked against measurements", "r²SCAN": 99.71, "RPBE": 99.75, "PBEsol": 99.81}, {"member": "bare CoSi₂(111), ending in a Si–Co–Si trilayer", "note": "2p3/2 of Si in SiH2, bonded to 2 H, and to Co and Si of the surface; its sort is unchecked against measurements", "r²SCAN": 99.24, "RPBE": 99.32, "PBEsol": 99.38}, {"member": "bare NiSi(010), in the setting Pnma, whose b is the shortest axis", "note": "2p3/2 of Si in SiH2, bonded to 2 H, and to 2 Ni and Si of the surface; its sort is unchecked against measurements", "r²SCAN": 99.28, "RPBE": 99.36, "PBEsol": 99.43}, {"member": "bare RuAl(110)", "note": "2p3/2 of Si in SiH2, bonded to 2 H, and to 2 Ru of the surface; its sort is unchecked against measurements", "r²SCAN": 98.69, "RPBE": 98.78, "PBEsol": 98.82}], "agreement": {"margin": 0.1, "all methods": {"on_each_member's_sign": {"agree": 4, "disagree": 0}, "on_each_pair's_order": {"agree": 5, "disagree": 0, "too_close_to_tell": 1}}, "RPBE against r²SCAN": {"on_each_member's_sign": {"agree": 4, "disagree": 0}, "on_each_pair's_order": {"agree": 5, "disagree": 0, "too_close_to_tell": 1}, "mean_difference": 0.0725, "mean_absolute_difference_as_percent_of_the_mean_size": 0.1, "mean_absolute_difference_in_changes_between_members_as_percent_of_their_mean_size": 4.8}, "PBEsol against r²SCAN": {"on_each_member's_sign": {"agree": 4, "disagree": 0}, "on_each_pair's_order": {"agree": 5, "disagree": 0, "too_close_to_tell": 1}, "mean_difference": 0.13, "mean_absolute_difference_as_percent_of_the_mean_size": 0.1, "mean_absolute_difference_in_changes_between_members_as_percent_of_their_mean_size": 5.2}}}, {"quantity": "shift from free SiH2's Si bonded to 2 H, in eV", "methods_and_checks": ["Plane-wave PAW DFT in VASP 6.6.1, as the difference of total energies with and without a core hole, corrected on a surface for the hole's periodic images. Each functional takes the same structure, which r²SCAN+rVV10 in our DFT code relaxed, mostly from a learned potential's proposal. Each element's binding energies are tied to one measured line, so the functionals' agreement on their size shows little, and it's their changes between members that test them. The runs have a frozen core, and on our test molecules r²SCAN's 2p shifts of Al, Si, P and S were on average 6 to 7% larger than all-electron PySCF's, by up to 0.6 eV, and some metals' were off by as large a share or more. A small shift whose initial- and final-state parts nearly cancel can be off by a larger one. A member with unlike atoms of an element gives the sort that its note names. Unless the quantity names an element, that atom can be of another element from one member to the next, as the one that binds comes first. Outside metals each face has its own zero, its vacuum level, so a change of binding energy between faces includes that of their potentials, and spectra wouldn't show it as it stands. Members can differ in their site and coverage, and their own records have the known errors."], "members": [{"member": "bare C54-TiSi₂(001)", "note": "2p3/2 of Si in SiH2, bonded to 2 H, and to 2 Si and Ti of the surface; counted from free SiH2's Si bonded to 2 H; its sort is unchecked against measurements", "r²SCAN": -4.82, "RPBE": -4.88, "PBEsol": -4.76}, {"member": "bare CoSi₂(111), ending in a Si–Co–Si trilayer", "note": "2p3/2 of Si in SiH2, bonded to 2 H, and to Co and Si of the surface; counted from free SiH2's Si bonded to 2 H; its sort is unchecked against measurements", "r²SCAN": -3.75, "RPBE": -3.92, "PBEsol": -3.84}, {"member": "bare NiSi(010), in the setting Pnma, whose b is the shortest axis", "note": "2p3/2 of Si in SiH2, bonded to 2 H, and to 2 Ni and Si of the surface; counted from free SiH2's Si bonded to 2 H; its sort is unchecked against measurements", "r²SCAN": -4.28, "RPBE": -4.4, "PBEsol": -4.26}, {"member": "bare RuAl(110)", "note": "2p3/2 of Si in SiH2, bonded to 2 H, and to 2 Ru of the surface; counted from free SiH2's Si bonded to 2 H; its sort is unchecked against measurements", "r²SCAN": -4.85, "RPBE": -4.94, "PBEsol": -4.8}], "agreement": {"margin": 0.1, "all methods": {"on_each_member's_sign": {"agree": 4, "disagree": 0}, "on_each_pair's_order": {"agree": 5, "disagree": 0, "too_close_to_tell": 1}}, "RPBE against r²SCAN": {"on_each_member's_sign": {"agree": 4, "disagree": 0}, "on_each_pair's_order": {"agree": 5, "disagree": 0, "too_close_to_tell": 1}, "mean_difference": -0.11, "mean_absolute_difference_as_percent_of_the_mean_size": 2.5, "mean_absolute_difference_in_changes_between_members_as_percent_of_their_mean_size": 9.4}, "PBEsol against r²SCAN": {"on_each_member's_sign": {"agree": 4, "disagree": 0}, "on_each_pair's_order": {"agree": 5, "disagree": 0, "too_close_to_tell": 1}, "mean_difference": 0.01, "mean_absolute_difference_as_percent_of_the_mean_size": 1.2, "mean_absolute_difference_in_changes_between_members_as_percent_of_their_mean_size": 12.5}}}, {"quantity": "shift from the substrate's own line, of a surface atom that the species has changed, in eV", "methods_and_checks": ["Plane-wave PAW DFT in VASP 6.6.1, as the difference of total energies with and without a core hole, corrected on a surface for the hole's periodic images. Each functional takes the same structure, which r²SCAN+rVV10 in our DFT code relaxed, mostly from a learned potential's proposal. Each element's binding energies are tied to one measured line, so the functionals' agreement on their size shows little, and it's their changes between members that test them. The runs have a frozen core, and on our test molecules r²SCAN's 2p shifts of Al, Si, P and S were on average 6 to 7% larger than all-electron PySCF's, by up to 0.6 eV, and some metals' were off by as large a share or more. A small shift whose initial- and final-state parts nearly cancel can be off by a larger one. A member with unlike atoms of an element gives the sort that its note names. Unless the quantity names an element, that atom can be of another element from one member to the next, as the one that binds comes first. Outside metals each face has its own zero, its vacuum level, so a change of binding energy between faces includes that of their potentials, and spectra wouldn't show it as it stands. Members can differ in their site and coverage, and their own records have the known errors."], "members": [{"member": "bare C54-TiSi₂(001)", "note": "2p3/2 of surface Ti bonded to H and 8 Si, and to Si of the species; its sort is unchecked against measurements", "r²SCAN": 0.41, "RPBE": 0.38, "PBEsol": 0.38}, {"member": "bare CoSi₂(111), ending in a Si–Co–Si trilayer", "note": "2p3/2 of surface Co bonded to 7 Si, and to Si of the species; its sort is unchecked against measurements", "r²SCAN": -0.11, "RPBE": -0.11, "PBEsol": -0.11}, {"member": "bare NiSi(010), in the setting Pnma, whose b is the shortest axis", "note": "2p3/2 of surface Ni bonded to H and 3 Si, and to Si of the species; its sort is unchecked against measurements", "r²SCAN": -0.9, "RPBE": -0.86, "PBEsol": -0.85}, {"member": "bare RuAl(110)", "note": "3d5/2 of surface Ru bonded to 6 Al and 4 Ru, and to Si of the species; its sort is unchecked against measurements", "r²SCAN": 0.14, "RPBE": 0.11, "PBEsol": 0.11}], "agreement": {"margin": 0.1, "all methods": {"on_each_member's_sign": {"agree": 4, "disagree": 0}, "on_each_pair's_order": {"agree": 6, "disagree": 0}}, "RPBE against r²SCAN": {"on_each_member's_sign": {"agree": 4, "disagree": 0}, "on_each_pair's_order": {"agree": 6, "disagree": 0}, "mean_difference": -0.005, "mean_absolute_difference_as_percent_of_the_mean_size": 6.4, "mean_absolute_difference_in_changes_between_members_as_percent_of_their_mean_size": 5.7}, "PBEsol against r²SCAN": {"on_each_member's_sign": {"agree": 4, "disagree": 0}, "on_each_pair's_order": {"agree": 6, "disagree": 0}, "mean_difference": -0.0025, "mean_absolute_difference_as_percent_of_the_mean_size": 7.1, "mean_absolute_difference_in_changes_between_members_as_percent_of_their_mean_size": 6.5}}}]}